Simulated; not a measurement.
{"fragment": "Rh(Me-amd)(CO)2", "formula": "RhC6H9N2O2", "abbreviations": {"Me-amd": "N,N'-dimethylacetamidinate, C4H9N2"}, "face": "Rh(111)", "about": "Part of a network of reactions for the thermal atomic layer deposition of Rh on itself. The slab was cut from the crystal at rev-vdW-DF2's lattice (a = 3.811 Å), and is 6.6 Å thick, with its lowest 50% of atoms held. In rev-vdW-DF2's tests of this slab with Cl, CO and an adatom, a finer k-mesh than the energies' moved an energy of adsorption by up to 0.01 eV (0.6%), a wider cell (where the site was the same) by 0.04 eV (2.1%), and more held layers by 0.06 eV (3.0%), where the percentages are of those energies' mean size. The clean slab has no moment in rev-vdW-DF2, but r²SCAN+rVV10 has a magnetic state that is 3 meV an atom lower, which isn't used.", "method": "Plane-wave PAW DFT. rev-vdW-DF2 made the structures and vibrations, from starts that learned potentials proposed, and r²SCAN+rVV10, optB88-vdW and RPBE are single points on those structures. optB88-vdW is close kin to rev-vdW-DF2, so their agreement shows little, and RPBE has no dispersion, so it binds large fragments too weakly. A star marks what is adsorbed. Each fragment is alone in its cell on a clean face, where a film that grows is crowded and rough. Energies are electronic, with no zero-point energy unless they say so. The slab is Rh100, with its lowest 50 atoms held, in a cell of 1.57 nm² by 25 Å, with a dipole correction. Its k-mesh is 2×2 shifted for structures and 3×3 for energies, which are extrapolated from a Gaussian smearing of 0.2 eV. Each energy had a search for lower electronic states. rev-vdW-DF2's also tested for a magnet, and the other methods have spin only where it found one. Free molecules and solids were relaxed in rev-vdW-DF2 too, in cells and meshes of their own, and each method has one cutoff for them and the slab. Atoms count as bonded within 1.22 times the sum of their covalent radii plus 0.1 Å, and hollows of different stacking aren't told apart. Wavenumbers are with the slab held still, so by the reduced mass the stretch of a bond to one of its atoms is too low, by up to about half where that atom is much the lighter.", "search": "The learned potential PET-MAD relaxed 112 starts, which were made by bringing the free molecule down onto the face, and as that could put its centre on the slab, 72 more that were docked. It then tried 96 changes to the lowest. Another learned potential relaxed 144 more starts. DFT relaxed 4 of the proposed structures.", "known_errors": ["Against 9 binding energies of H, O and small molecules on Ru, Rh and Ir, derived from measurements, the mean absolute error was 0.33 eV (29% of the mean size) in rev-vdW-DF2, 0.49 (43%) in r²SCAN+rVV10, 0.33 (29%) in optB88-vdW and 0.29 (25%) in RPBE. In rev-vdW-DF2, all of them were too strong. RPBE's error is mostly that of NH₃ and two alkanes, which it binds too weakly or not at all. In rev-vdW-DF2, 7 differences between them of over 0.2 eV (0.61 on average) were 25% off, and 100% had the right sign. So rev-vdW-DF2 missed our pass mark (0.2 eV and 25%, with differences under 50% off and 85% right in sign). Trends between faces are barely tested. No measured case had a halogen, a precursor or a large ligand, or was on Mo or a compound.", "In all 26 whole reactions that were checked against tabulated enthalpies (of metal halides, carbonyls and RuO₄), all four methods put the way from the gaseous precursor to the film too far uphill, by a mean 1.6 to 1.9 eV a molecule (47% to 57% of the mean size). Their spread doesn't show this error, and how it's shared among the steps is unknown.", "A random 75 early fragments were searched again, about three times as hard and from another seed. In rev-vdW-DF2 that found a state over 0.1 eV lower (3% of a mean formation energy) in 6 of them, by at most 0.8 eV. The larger ones among them had had about 50 to 65 starts on PET-MAD, where later ones have 112."], "adsorption_energy_eV": {"reaction": "Rh(Me-amd)(CO)2(g) → Rh(Me-amd)(CO)2*", "rev-vdW-DF2": -3.56, "r²SCAN+rVV10": -4.22, "optB88-vdW": -3.51, "RPBE": -0.97, "range": "3.25 eV, 106% of their mean size (0.71 eV without RPBE)", "signs": "agree"}, "formation_energy_eV": {"reaction": "Rh(solid) + 6 CH4(g) + 2 NH3(g) + 2 H2O(g) → Rh(Me-amd)(CO)2* + 12.5 H2(g)", "rev-vdW-DF2": 5.6, "r²SCAN+rVV10": 6.16, "optB88-vdW": 5.34, "RPBE": 8.84, "range": "3.50 eV, 54% of their mean size (0.82 eV without RPBE)", "signs": "agree"}, "desorption": {"about": "Whole, by detailed balance with an ideal gas, assuming that every collision sticks with no barrier, on 15 sites a nm². It may react sooner. The adsorbate's atoms vibrate harmonically on a rigid slab, with imaginary modes and those under 50 cm⁻¹ raised to that, which understates the entropy of what is loosely bound.", "°C": [200, 300, 400], "rev-vdW-DF2_zero_point_change_on_adsorbing_eV": -0.03, "free_energy_of_adsorption_at_10_Pa_eV": {"rev-vdW-DF2": [-1.97, -1.63, -1.3], "r²SCAN+rVV10": [-2.63, -2.3, -1.97], "optB88-vdW": [-1.92, -1.59, -1.26], "RPBE": [0.61, 0.95, 1.28]}, "log10_rate_constant_per_s": {"rev-vdW-DF2": [-17.2, -10.7, -6.1], "r²SCAN+rVV10": [-24.3, -16.5, -11.1], "optB88-vdW": [-16.7, -10.3, -5.8], "RPBE": [10.3, 12.0, 13.2], "range": [34.6, 28.5, 24.3], "range_without_RPBE": [7.6, 6.2, 5.3]}}, "in_rev-vdW-DF2": {"bonded": "Rh to 3 Rh; N to 1 Rh; C to 3 Rh; C to 1 Rh", "bonds_to_the_slab_Å": {"Rh1–Rh(s)": [2.61, 2.73, 2.95], "N12–Rh(s)": [2.14], "C17–Rh(s)": [1.99, 2.03, 2.09], "C19–Rh(s)": [1.95]}, "own_bonds_Å": {"Rh1–N6": 2.08, "C2–N6": 1.44, "Rh1–C7": 2.54, "N6–C7": 1.3, "C7–C8": 1.49, "Rh1–N12": 2.04, "C7–N12": 1.42, "N12–C13": 1.47, "Rh1–O18": 2.13, "C17–O18": 1.25, "Rh1–C19": 2.03, "C19–O20": 1.18}, "bader_charge_e": -0.27, "bader_charges_e": {"Rh1": 0.67, "C2": 0.35, "N6": -1.14, "C7": 0.95, "C8": 0.01, "N12": -0.93, "C13": 0.3, "C17": 0.54, "O18": -1.07, "C19": 0.81, "O20": -1.09}, "work_function_eV": {"clean": 5.42, "with_it": 4.54}, "d_band_centre_of_the_bonded_atoms_when_clean_eV": -1.77, "largest_move_of_a_slab_atom_Å": 0.26, "wavenumbers_cm-1": "50 52 59 70 94 97 101 136 153 170 192 202 229 242 252 274 308 311 343 367 381 395 396 439 447 455 533 567 601 766 898 989 1020 1079 1085 1100 1118 1144 1238 1345 1377 1380 1398 1402 1411 1415 1416 1426 1439 1607 1790 2879 2915 2916 2946 2967 2968 2979 3015 3039", "poses_and_their_eV_above_it_on_the_structures_mesh": [["Rh to 3 Rh; N to 1 Rh; C to 3 Rh; C to 1 Rh", 0.0], ["Rh to 3 Rh; N to 1 Rh (×2); C to 1 Rh (×2)", 0.04], ["Rh to 3 Rh; N to 1 Rh (×2); C to 1 Rh (×2)", 0.28], ["Rh to 3 Rh; N to 1 Rh (×2); C to 1 Rh", 0.49]], "structure_Å": "Rh1 0.00 0.00 2.36; C2 -2.29 2.00 3.65; H3 -3.36 1.96 3.87; H4 -2.10 2.81 2.92; H5 -1.72 2.23 4.56; N6 -1.79 0.76 3.09; C7 -2.45 -0.35 2.91; C8 -3.83 -0.70 3.36; H9 -3.79 -1.15 4.37; H10 -4.48 0.18 3.38; H11 -4.27 -1.45 2.67; N12 -1.58 -1.28 2.27; C13 -1.55 -2.60 2.91; H14 -2.49 -3.15 2.73; H15 -1.38 -2.51 4.00; H16 -0.73 -3.19 2.48; C17 1.28 2.01 1.32; O18 1.23 1.74 2.53; C19 1.53 -1.32 2.17; O20 2.13 -1.86 3.04; Rh(s) -1.54 -1.18 0.14; Rh(s) 1.25 -1.19 0.25; Rh(s) -0.16 1.20 0.04; Rh(s) 2.63 1.19 0.04; Rh(s) 1.23 3.58 0.09"}, "notes_on_the_results": {"doubts": ["It has a ligand that touches its Rh only by another atom than the usual C, which is 2.60 Å away."]}, "run_times": ["a search for a fragment's poses with the learned potential PET-MAD (120 atoms): 2,304 s on 16 vCPUs (AMD EPYC).", "relaxations with a learned potential, and not DFT (120 atoms): 45 s on one shared H100.", "rev-vdW-DF2 relaxation of a slab, 5 runs (100 to 120 atoms): 59 to 1,616 s each on 16 vCPUs (AMD EPYC, Intel Xeon).", "rev-vdW-DF2 single point on a slab, with a search for lower electronic states, 4 runs (100 to 120 atoms): 37 to 926 s each on 16 vCPUs (AMD EPYC).", "r²SCAN+rVV10 single point on a slab, with a search for lower electronic states, 2 runs (100 to 120 atoms): 352 to 555 s each on 16 vCPUs (AMD EPYC).", "optB88-vdW single point on a slab, with a search for lower electronic states, 2 runs (100 to 120 atoms): 75 to 142 s each on 16 vCPUs (AMD EPYC).", "RPBE single point on a slab, with a search for lower electronic states, 2 runs (100 to 120 atoms): 57 to 102 s each on 16 vCPUs (AMD EPYC).", "rev-vdW-DF2 force constants of an adsorbate by finite differences in the DFT code, 4 runs (120 atoms): 1,003 to 3,625 s each on 16 vCPUs (AMD EPYC, Intel Xeon)."]}